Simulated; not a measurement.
{"material": "amorphous Sn₆₇Ga₁₇Hf₁₆ oxide", "family": "amorphous oxide semiconductors", "design": {"base": "Sn", "second": "Ga", "second_percent": 17, "third": "Hf", "third_percent": 16, "fourth": null, "fourth_percent": 0}, "nominal_atomic_percent": {"Ga": 5.83, "Hf": 5.49, "O": 65.69, "Sn": 22.98}, "method": "One cell of this glass, which learned potentials quenched from the melt and DFT then relaxed. One cell's values scatter about the glass's. Springs kept the hot anions from pairing. So fast a quench leaves more disorder than a real glass has, and the composition may really crystallise or unmix. VASP then calculated the cells in r²SCAN+rVV10 at one k-point, without spin. A cell counts as relaxed if no force is over 0.15 eV/Å. A learned potential proposes how the ions follow a strain or a field, and directions in which it slides are pinned. That can leave one cell's modulus a fifth too high. The moduli are Voigt's averages, an upper bound. Neighbours are counted within 1.32 times the cation's usual distance to its three nearest anions, and their means are over the cations. The mean bond length averages each kind of bond's median. The formation energy is from the elements' crystals and molecules, whose runs had their own cutoff and k-meshes, with no correction. The electrons' responses are plain r²SCAN's. The spectrum is of independent electrons on a finer mesh, with the empty bands raised by HSE06's shift. Tauc's line is fitted where α is 30,000 to 200,000 per cm, and no gap is given where it ends well below the cells' lowest transitions. The index is at 633 nm, from ε∞ in a finite field, with that spectrum's dispersion.", "check_against_measurements": {"summary": "Against measurements on dense films and bulk glasses of oxides and oxynitrides, this method's mean error, and its root-mean-square error in a change, were: density 1% low and 5% (45 cases); Young's modulus 18% low and 21% (29 cases); index 1% high and 3% (34 cases); dielectric constant κ 3% low and 37% (76 cases); Tauc gap 13% low and 23% (31 cases, and 1 with no value). Over amorphous materials of all sorts, they were 1% high and 2% for 50 bond lengths, and 1% high and 13% for 53 coordination numbers. No formation energy or thermal conductivity was compared.", "properties": {"density": {"bar": "met", "least_change_taken_as_resolved": "12%"}, "Young's modulus": {"bar": "missed, with an error in a change of 21% (23% among films), against a bar of 11% and 64% for predicting no change", "least_change_taken_as_resolved": "26%"}, "refractive index": {"bar": "missed, with an error in a change of 4.1% among films, against a bar of 3.5% and 19% for predicting no change", "least_change_taken_as_resolved": "7%"}, "dielectric constant κ": {"bar": "missed, with an error in a change of 37% (45% among films), against a bar of 15% and 90% for predicting no change", "least_change_taken_as_resolved": "57%"}, "mean bond length": {"bar": "missed, with an error in a change of 2.7% among films, against a bar of 2% and 22% for predicting no change", "least_change_taken_as_resolved": "4%"}, "mean coordination number": {"bar": "missed, with an error in a change of 13% (15% among films), against a bar of 10% and 69% for predicting no change", "least_change_taken_as_resolved": "17%"}}}, "atoms_in_the_cell": {"Ga": 6, "Hf": 5, "O": 65, "Sn": 23}, "density_g_per_cm3": 6.57, "youngs_modulus_gpa": 129.265, "mean_coordination": 5.647, "mean_bond_length_angstrom": 2.053, "formation_energy_ev_per_atom": -2.067, "bulk_modulus_gpa": 107.507, "shear_modulus_gpa": 49.733, "failures": [], "structure_from_the_learned_potential": {"cubic_cell_side_angstrom": 10.874, "positions_angstrom": {"Ga": [[8.304, 3.841, 2.67], [3.944, 2.121, 6.961], [1.767, 7.486, 9.342], [5.139, 4.619, 1.634], [2.633, 10.333, 10.34], [1.847, 0.857, 2.562]], "Hf": [[9.045, 8.412, 3.577], [9.596, 1.375, 4.089], [9.01, 5.753, 5.471], [9.329, 3.155, 7.79], [3.458, 9.912, 5.163]], "O": [[9.402, 4.758, 1.366], [2.263, 6.006, 8.242], [1.749, 10.291, 6.202], [1.346, 3.784, 10.805], [3.448, 3.138, 8.758], [6.606, 1.415, 10.645], [6.893, 4.151, 1.383], [10.201, 1.78, 5.921], [5.594, 9.507, 4.385], [8.108, 1.901, 2.452], [7.109, 9.772, 6.943], [6.115, 8.783, 10.387], [5.555, 6.716, 4.703], [10.003, 0.508, 10.313], [9.98, 3.377, 3.542], [4.555, 0.384, 6.239], [10.239, 10.46, 7.451], [5.479, 1.95, 7.95], [10.84, 6.663, 10.007], [7.645, 4.816, 4.067], [8.8, 4.98, 8.734], [1.161, 8.287, 2.524], [9.52, 7.987, 1.577], [1.962, 2.838, 2.859], [4.659, 3.052, 5.468], [1.516, 0.354, 9.054], [7.956, 7.618, 5.055], [7.193, 4.713, 6.545], [0.241, 0.627, 3.32], [6.43, 4.016, 9.512], [0.269, 2.458, 8.395], [1.97, 0.739, 0.728], [7.788, 6.555, 10.447], [5.368, 0.737, 2.185], [10.441, 9.242, 4.649], [7.069, 8.165, 2.411], [8.954, 8.774, 9.627], [0.822, 8.525, 8.227], [3.073, 0.261, 3.727], [8.471, 10.403, 3.659], [4.672, 5.285, 6.777], [8.077, 1.73, 7.667], [4.933, 6.463, 1.548], [4.246, 0.494, 10.197], [7.163, 1.461, 4.986], [3.296, 8.738, 9.573], [4.67, 6.035, 9.507], [8.94, 2.864, 10.079], [2.495, 6.563, 0.007], [2.458, 5.329, 4.913], [2.274, 2.313, 6.138], [9.977, 4.39, 6.381], [4.172, 3.74, 0.344], [1.57, 7.537, 5.797], [1.023, 9.054, 10.746], [4.39, 9.061, 1.404], [4.294, 8.264, 6.608], [1.133, 5.668, 2.197], [4.632, 4.298, 3.362], [7.035, 7.149, 7.8], [3.342, 8.044, 4.004], [10.229, 6.596, 4.125], [10.54, 2.16, 1.152], [7.726, 10.372, 0.947], [9.756, 7.19, 6.931]], "Sn": [[0.83, 1.045, 6.979], [4.448, 7.609, 10.772], [0.328, 3.864, 1.936], [1.461, 6.897, 3.868], [5.125, 7.908, 3.033], [0.121, 8.825, 6.416], [8.543, 1.359, 0.51], [3.183, 6.566, 6.51], [2.901, 4.768, 9.859], [8.105, 4.571, 10.659], [10.636, 9.841, 9.337], [9.096, 6.95, 8.784], [0.481, 7.329, 0.972], [7.857, 8.363, 0.509], [6.131, 5.429, 8.171], [6.317, 8.185, 6.122], [5.652, 10.57, 0.513], [5.086, 2.444, 9.857], [6.624, 0.761, 6.803], [5.845, 4.706, 5.016], [6.653, 0.256, 3.509], [2.99, 3.428, 4.425], [0.729, 1.882, 10.324]]}}, "structure_relaxed_by_dft": {"cubic_cell_side_angstrom": 10.869, "positions_angstrom": {"Ga": [[8.299, 3.846, 2.664], [3.937, 2.122, 6.983], [1.774, 7.486, 9.323], [5.132, 4.612, 1.631], [2.635, 10.324, 10.336], [1.835, 0.86, 2.576]], "Hf": [[9.031, 8.411, 3.564], [9.571, 1.391, 4.108], [9.017, 5.745, 5.453], [9.341, 3.159, 7.775], [3.464, 9.911, 5.176]], "O": [[9.408, 4.768, 1.359], [2.264, 5.992, 8.229], [1.743, 10.286, 6.197], [1.346, 3.792, 10.795], [3.436, 3.121, 8.751], [6.609, 1.414, 10.662], [6.891, 4.148, 1.377], [10.178, 1.805, 5.947], [5.584, 9.498, 4.381], [8.104, 1.896, 2.455], [7.116, 9.77, 6.912], [6.113, 8.787, 10.381], [5.538, 6.698, 4.697], [10.01, 0.502, 10.325], [9.972, 3.388, 3.553], [4.56, 0.379, 6.246], [10.232, 10.461, 7.438], [5.482, 1.933, 7.972], [10.829, 6.644, 9.996], [7.636, 4.808, 4.069], [8.797, 4.974, 8.728], [1.177, 8.299, 2.498], [9.521, 7.98, 1.563], [1.953, 2.846, 2.858], [4.667, 3.04, 5.485], [1.521, 0.351, 9.042], [7.944, 7.607, 5.035], [7.2, 4.712, 6.547], [0.229, 0.633, 3.347], [6.423, 4.011, 9.52], [0.273, 2.458, 8.406], [1.968, 0.736, 0.733], [7.771, 6.551, 10.433], [5.353, 0.738, 2.194], [10.443, 9.236, 4.628], [7.066, 8.154, 2.402], [8.955, 8.769, 9.616], [0.795, 8.505, 8.213], [3.081, 0.311, 3.76], [8.451, 10.399, 3.683], [4.674, 5.278, 6.78], [8.073, 1.733, 7.681], [4.925, 6.46, 1.544], [4.247, 0.497, 10.211], [7.16, 1.493, 4.991], [3.308, 8.734, 9.544], [4.671, 6.033, 9.503], [8.939, 2.86, 10.08], [2.496, 6.565, 0.008], [2.477, 5.319, 4.896], [2.266, 2.312, 6.139], [10.005, 4.415, 6.388], [4.16, 3.732, 0.34], [1.562, 7.529, 5.787], [1.029, 9.046, 10.726], [4.383, 9.062, 1.401], [4.284, 8.251, 6.598], [1.14, 5.672, 2.196], [4.637, 4.264, 3.361], [7.031, 7.15, 7.796], [3.336, 8.056, 3.99], [10.229, 6.601, 4.103], [10.548, 2.162, 1.164], [7.738, 10.36, 0.952], [9.734, 7.194, 6.909]], "Sn": [[0.827, 1.049, 6.978], [4.448, 7.608, 10.761], [0.329, 3.871, 1.943], [1.47, 6.914, 3.852], [5.122, 7.896, 3.032], [0.113, 8.827, 6.399], [8.545, 1.354, 0.516], [3.177, 6.55, 6.493], [2.896, 4.761, 9.847], [8.107, 4.571, 10.654], [10.632, 9.842, 9.322], [9.101, 6.944, 8.77], [0.488, 7.324, 0.959], [7.856, 8.355, 0.497], [6.137, 5.425, 8.174], [6.313, 8.176, 6.115], [5.657, 10.563, 0.527], [5.086, 2.433, 9.865], [6.628, 0.767, 6.81], [5.841, 4.694, 5.022], [6.634, 0.267, 3.531], [2.997, 3.402, 4.426], [0.735, 1.884, 10.33]]}}, "run_times": ["melt and quench on the learned potential PET-MAD-S 1.6 (with VASP's single points, to correct its pressure), 6 runs (99 to 102 atoms): 2,478 to 4,209 s each on 16 vCPUs (AMD EPYC, Intel Xeon).", "r²SCAN+rVV10 relaxation in VASP, 6 runs (99 to 102 atoms): 800 to 3,007 s each on 16 vCPUs (AMD EPYC, Intel Xeon).", "r²SCAN response to a field in VASP, 4 runs (99 to 102 atoms): 2,149 to 3,385 s each on 16 vCPUs (AMD EPYC).", "r²SCAN+rVV10 force constants in VASP, 4 runs (99 to 102 atoms): 1,521 to 2,349 s each on 16 vCPUs (AMD EPYC).", "r²SCAN+rVV10 elastic constants in VASP, 6 runs (99 to 102 atoms): 2,484 to 4,524 s each on 16 vCPUs (AMD EPYC).", "HSE06 levels in VASP, 4 runs (99 to 102 atoms): 225 to 496 s each on 16 vCPUs (AMD EPYC, Intel Xeon).", "r²SCAN optical spectrum in VASP, 4 runs (99 to 102 atoms): 1,753 to 3,015 s each on 16 vCPUs (AMD EPYC)."]}